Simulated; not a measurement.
{"material": "amorphous ErNbO₄ on Si₃Ge", "family": "amorphous insulators on silicon, germanium and other cubic channels", "design": {"channel": "Si3Ge", "host": "Nb", "guest": "Er", "share": 0.5, "nitrogen": 0}, "what": "one periodic stack of amorphous ErNbO₄ and Si₃Ge(001), with two interfaces", "formula": "Er19Nb19Ge24O92Si64", "method": "A stack is periodic, with two abrupt interfaces on Si₃Ge(001), and has no native oxide, interlayer, hydrogen or fixed charge. The insulator has just enough extra anions to take the electrons of the faces' cut bonds. The channel is an unstrained, ordered cell of eight atoms, and not a random alloy. The insulator was melted and quenched between the faces by the learned potential PET-MAD, with every mass set to 25 u, under restraints that keep the channel whole, its back bonds free of anions, the anions apart and the film unpolarised. Then r²SCAN relaxed it for up to about eight steps at one k-point, with the channel's inner planes held, and lined up the two sides by the potentials at their atoms. The insulator's edges are medians over 6 cells of the glass alone, which PET-MAD quenched and r²SCAN relaxed. They are from PBE0 with 1/ε∞ of exact exchange, in one snapshot of PET-MAD's zero-point and 300 K vibrations. The channel's edges are HSE06's at r²SCAN's lattice, with the valence edge raised as spin–orbit coupling raises r²SCAN's. The code is our DFT code, but for the channel's lattice and spin–orbit shift and the glass's ε∞, which are VASP's.", "check_against_measurements": {"summary": "This method failed its check, against internal photoemission from one group on 12 channels and photoemission from seven groups on silicon. Between channels, a change in the insulator's conduction edge over the channel's valence edge was 0.68 eV off (root mean square), where 0.5 was allowed and predicting no change gives 0.70. A change of insulator was 0.69 eV off for electrons, against 0.64, and 0.87 for holes, against 0.92. Without silica, both were about twice as far off as predicting no change. Against internal photoemission, the conduction edges of insulators other than silica lay 0.5 eV too low on silicon, on average, and 0.5 eV too high on germanium. Barriers for holes were 0.7 eV too high on average, and Al₂O₃'s and HfO₂'s on silicon 0.9 to 2.3 eV too high. Nine of the alloy channels weren't compared, SiGe among them. The channel's gap, which the barrier for electrons subtracts, is unchecked, as are the density, the permittivity and the bonds.", "properties": {}}, "known_limit": "Where our DFT code holds a lanthanide's 4f shell in the core, it uses pslibrary's PAW files with an added f projector. That projector was set by agreement with VASP, so a repeat in VASP isn't wholly independent.", "caveats": ["The potential feels no long-range field, and it sets where the ions near the interface end up, and so the interface's dipole. Melting eight pairs again in r²SCAN moved their mean barriers by up to 0.7 eV, and the standard errors leave that out.", "A stack has a gap if r²SCAN gives it over 0.3 eV at its one k-point. The others are averaged in, and the mean is unsound if they are the majority.", "The learned potential treated Er as Y. DFT has Er with its 4f shell in the core, so the edges leave out any 4f levels.", "By our own rule, a cell is partly crystallised if its cations' strongest Bragg peak is over half a perfect crystal's. Glassy ones have 0.15 to 0.4 of it, and some lie between.", "The hybrid's gaps of these glasses can miss those of real films by about 2 eV either way. Silica's is 9.9 eV against a measured 8.9 (Afanas'ev and Stesmans, 2000)."], "this_stack": {"electron_barrier_ev": 0.622, "hole_barrier_ev": 3.826, "r2scan_gap_at_one_k_point_ev": 0.258}, "mean_of_all_stacks": {"electron_barrier_ev": 0.683, "hole_barrier_ev": 3.765, "percent_with_a_gap": 60.0}, "partly_crystallised": false, "strongest_bragg_peak_of_the_cations": 0.185, "mean_atom_of_the_channel_faces": {"bonds_to_insulator_anions": 2.0, "bonds_to_insulator_cations": 0.0, "bonds_along_the_face": 0.0, "share_with_under_four_bonds": 0.0}, "largest_force_left_ev_angstrom": 0.292, "quench_ps": 13.8, "structure_from_learned_potential": {"lattice_angstrom": [[10.99, 0.0, 0.0], [0.0, 10.99, 0.0], [0.0, 0.0, 32.68]], "sites_fractional": [["Si", 0.0138, 0.0451, 0.4236], ["Si", 0.2348, 0.2232, 0.4132], ["Si", 0.9981, 0.4623, 0.4203], ["Si", 0.266, 0.777, 0.4257], ["Si", 0.4959, 0.9585, 0.4293], ["Si", 0.7745, 0.279, 0.4199], ["Si", 0.5199, 0.5387, 0.4254], ["Si", 0.7642, 0.7065, 0.4252], ["Ge", 0.1272, 0.363, 0.3731], ["Si", 0.3898, 0.1092, 0.3827], ["Ge", 0.1177, 0.8824, 0.3845], ["Si", 0.3779, 0.6378, 0.3809], ["Ge", 0.6178, 0.3812, 0.3828], ["Si", 0.8764, 0.1365, 0.3772], ["Ge", 0.6405, 0.8597, 0.3847], ["Si", 0.8909, 0.6106, 0.3782], ["Si", 0.9967, 0.2478, 0.3327], ["Ge", 0.2516, 0.9987, 0.3381], ["Si", 0.0027, 0.751, 0.3384], ["Ge", 0.256, 0.5056, 0.3373], ["Si", 0.5001, 0.2476, 0.3392], ["Ge", 0.7502, 0.9989, 0.3387], ["Si", 0.5046, 0.7535, 0.3374], ["Ge", 0.7496, 0.4985, 0.3367], ["Si", 0.1236, 0.1264, 0.2943], ["Si", 0.3764, 0.3736, 0.2943], ["Si", 0.1236, 0.6264, 0.2943], ["Si", 0.3764, 0.8736, 0.2943], ["Si", 0.6236, 0.1264, 0.2943], ["Si", 0.8764, 0.3736, 0.2943], ["Si", 0.6236, 0.6264, 0.2943], ["Si", 0.8764, 0.8736, 0.2943], ["Si", 0.9986, 0.0014, 0.2531], ["Si", 0.2514, 0.2486, 0.2531], ["Si", 0.9986, 0.5014, 0.2531], ["Si", 0.2514, 0.7486, 0.2531], ["Si", 0.4986, 0.0014, 0.2531], ["Si", 0.7514, 0.2486, 0.2531], ["Si", 0.4986, 0.5014, 0.2531], ["Si", 0.7514, 0.7486, 0.2531], ["Ge", 0.1236, 0.3736, 0.2111], ["Si", 0.3764, 0.1264, 0.2111], ["Ge", 0.1236, 0.8736, 0.2111], ["Si", 0.3764, 0.6264, 0.2111], ["Ge", 0.6236, 0.3736, 0.2111], ["Si", 0.8764, 0.1264, 0.2111], ["Ge", 0.6236, 0.8736, 0.2111], ["Si", 0.8764, 0.6264, 0.2111], ["Si", 0.9986, 0.2486, 0.1681], ["Ge", 0.2514, 0.0014, 0.1681], ["Si", 0.9986, 0.7486, 0.1681], ["Ge", 0.2514, 0.5014, 0.1681], ["Si", 0.4986, 0.2486, 0.1681], ["Ge", 0.7514, 0.0014, 0.1681], ["Si", 0.4986, 0.7486, 0.1681], ["Ge", 0.7514, 0.5014, 0.1681], ["Si", 0.1236, 0.1264, 0.1261], ["Si", 0.3764, 0.3736, 0.1261], ["Si", 0.1236, 0.6264, 0.1261], ["Si", 0.3764, 0.8736, 0.1261], ["Si", 0.6236, 0.1264, 0.1261], ["Si", 0.8764, 0.3736, 0.1261], ["Si", 0.6236, 0.6264, 0.1261], ["Si", 0.8764, 0.8736, 0.1261], ["Si", 0.995, 0.0036, 0.0825], ["Si", 0.2444, 0.2549, 0.0869], ["Si", 0.9949, 0.5047, 0.0839], ["Si", 0.248, 0.7529, 0.0849], ["Si", 0.4957, 0.0058, 0.0849], ["Si", 0.7491, 0.2491, 0.083], ["Si", 0.4991, 0.5012, 0.0863], ["Si", 0.751, 0.7511, 0.0851], ["Ge", 0.112, 0.3688, 0.0437], ["Si", 0.3715, 0.1388, 0.0457], ["Ge", 0.1202, 0.87, 0.0402], ["Si", 0.3787, 0.6313, 0.0467], ["Ge", 0.6173, 0.3741, 0.0421], ["Si", 0.8712, 0.131, 0.0382], ["Ge", 0.6169, 0.8733, 0.0447], ["Si", 0.8757, 0.6325, 0.041], ["Si", 0.0113, 0.2376, 0.9954], ["Ge", 0.2285, 0.0323, 0.0029], ["Si", 0.9794, 0.7695, 0.9956], ["Ge", 0.2611, 0.4911, 0.0084], ["Si", 0.4639, 0.2804, 0.0009], ["Ge", 0.7517, 0.9804, 0.9976], ["Si", 0.5087, 0.7367, 0.0024], ["Ge", 0.7223, 0.5258, 0.0016], ["O", 0.5558, 0.2391, 0.7469], ["Nb", 0.9451, 0.9007, 0.6965], ["O", 0.5833, 0.9576, 0.6027], ["O", 0.7303, 0.7761, 0.8902], ["Nb", 0.3897, 0.1305, 0.9202], ["O", 0.8669, 0.8864, 0.6427], ["O", 0.8848, 0.0324, 0.8678], ["O", 0.3029, 0.9561, 0.6281], ["O", 0.2116, 0.7297, 0.4698], ["O", 0.0284, 0.5391, 0.8905], ["O", 0.1973, 0.5748, 0.9679], ["Nb", 0.977, 0.7754, 0.8036], ["O", 0.5224, 0.7246, 0.8593], ["O", 0.2892, 0.8672, 0.7251], ["Nb", 0.2829, 0.0786, 0.5905], ["O", 0.5556, 0.9072, 0.7405], ["Nb", 0.2413, 0.9349, 0.7739], ["Er", 0.7257, 0.0698, 0.4994], ["O", 0.3667, 0.3833, 0.9863], ["O", 0.3502, 0.5325, 0.8074], ["O", 0.2887, 0.5834, 0.6409], ["Er", 0.8833, 0.8781, 0.9107], ["Er", 0.3847, 0.6729, 0.5069], ["Nb", 0.611, 0.1246, 0.6175], ["O", 0.6229, 0.3033, 0.6145], ["O", 0.9556, 0.6188, 0.7909], ["O", 0.4748, 0.0318, 0.8835], ["O", 0.8588, 0.7296, 0.4627], ["O", 0.3943, 0.3479, 0.6635], ["O", 0.6113, 0.6036, 0.6028], ["O", 0.8631, 0.269, 0.6853], ["O", 0.9047, 0.3436, 0.609], ["O", 0.5547, 0.5195, 0.7127], ["O", 0.948, 0.0306, 0.4676], ["Nb", 0.819, 0.1544, 0.8369], ["Er", 0.2183, 0.3939, 0.6316], ["O", 0.0305, 0.0391, 0.6899], ["O", 0.1347, 0.131, 0.4358], ["O", 0.7057, 0.9721, 0.9455], ["O", 0.1006, 0.3012, 0.6765], ["O", 0.7715, 0.7987, 0.807], ["Er", 0.0151, 0.6627, 0.4975], ["O", 0.7536, 0.4812, 0.9528], ["O", 0.7832, 0.1322, 0.6134], ["O", 0.8863, 0.2999, 0.8583], ["O", 0.9719, 0.7905, 0.8584], ["Nb", 0.7067, 0.5677, 0.7323], ["O", 0.2776, 0.325, 0.4466], ["O", 0.4588, 0.8048, 0.9628], ["O", 0.0012, 0.4269, 0.7354], ["Er", 0.9258, 0.421, 0.803], ["O", 0.4305, 0.7661, 0.5663], ["O", 0.1251, 0.2884, 0.5206], ["Nb", 0.1516, 0.63, 0.9148], ["Er", 0.7534, 0.1966, 0.7353], ["O", 0.2751, 0.5446, 0.8849], ["Er", 0.9879, 0.1621, 0.639], ["O", 0.3865, 0.8583, 0.4426], ["O", 0.0145, 0.0165, 0.5906], ["O", 0.3305, 0.1061, 0.7075], ["O", 0.6639, 0.1846, 0.8537], ["O", 0.0224, 0.7594, 0.5748], ["O", 0.2138, 0.7687, 0.891], ["Nb", 0.7836, 0.2898, 0.5753], ["O", 0.7728, 0.5414, 0.8538], ["O", 0.2369, 0.5423, 0.5261], ["O", 0.3043, 0.0242, 0.9537], ["Er", 0.5152, 0.1154, 0.8162], ["O", 0.0154, 0.7369, 0.9486], ["O", 0.3845, 0.3176, 0.5201], ["O", 0.5514, 0.1146, 0.6711], ["Er", 0.2675, 0.3807, 0.845], ["Nb", 0.4234, 0.2413, 0.7074], ["Er", 0.4776, 0.5375, 0.6483], ["Nb", 0.7131, 0.8984, 0.7552], ["O", 0.1585, 0.8002, 0.8007], ["O", 0.565, 0.9956, 0.4705], ["O", 0.938, 0.8853, 0.7573], ["O", 0.6131, 0.6413, 0.9891], ["O", 0.8835, 0.8812, 0.9851], ["O", 0.0718, 0.4978, 0.4628], ["O", 0.6199, 0.6058, 0.7889], ["Nb", 0.5057, 0.322, 0.5597], ["O", 0.6443, 0.62, 0.4354], ["O", 0.9617, 0.3091, 0.9571], ["O", 0.72, 0.217, 0.4597], ["O", 0.8848, 0.2168, 0.7834], ["O", 0.8839, 0.3742, 0.4334], ["O", 0.78, 0.9978, 0.7128], ["Nb", 0.6865, 0.6777, 0.84], ["O", 0.3763, 0.9599, 0.8058], ["O", 0.1105, 0.1317, 0.9848], ["O", 0.8119, 0.5293, 0.6867], ["O", 0.8703, 0.2095, 0.5357], ["Er", 0.4914, 0.4338, 0.7802], ["O", 0.423, 0.4318, 0.59], ["Nb", 0.9051, 0.88, 0.5846], ["O", 0.6003, 0.6571, 0.5166], ["Er", 0.1311, 0.6936, 0.6336], ["O", 0.6695, 0.4164, 0.5488], ["O", 0.0538, 0.7769, 0.6863], ["O", 0.7505, 0.4242, 0.7608], ["Er", 0.5632, 0.8622, 0.9115], ["O", 0.8713, 0.5788, 0.5345], ["O", 0.6326, 0.176, 0.5515], ["Er", 0.8797, 0.4254, 0.91], ["Nb", 0.7122, 0.6019, 0.5512], ["O", 0.2899, 0.2349, 0.8953], ["O", 0.0519, 0.5177, 0.6446], ["O", 0.3278, 0.3332, 0.7433], ["Er", 0.4273, 0.9315, 0.685], ["O", 0.1754, 0.2019, 0.6064], ["O", 0.1142, 0.3497, 0.8059], ["O", 0.4388, 0.5267, 0.4668], ["O", 0.4343, 0.2909, 0.8224], ["Er", 0.3307, 0.6964, 0.8415], ["Nb", 0.9505, 0.4218, 0.6824], ["Er", 0.0376, 0.0977, 0.5244], ["O", 0.2261, 0.0295, 0.5412], ["O", 0.4355, 0.1706, 0.5907], ["Er", 0.1342, 0.2611, 0.7473], ["O", 0.7464, 0.739, 0.7284], ["Nb", 0.5625, 0.783, 0.5991], ["Nb", 0.2322, 0.3911, 0.4979], ["O", 0.8558, 0.9529, 0.5363], ["O", 0.7404, 0.7706, 0.5772], ["O", 0.7056, 0.0479, 0.7901], ["O", 0.4979, 0.2058, 0.9587], ["O", 0.502, 0.7612, 0.652], ["O", 0.156, 0.0769, 0.7724]]}, "structure_after_r2scan": {"lattice_angstrom": [[10.99, 0.0, 0.0], [0.0, 10.99, 0.0], [0.0, 0.0, 32.68]], "sites_fractional": [["Si", 0.0223, 0.0367, 0.4239], ["Si", 0.2289, 0.2275, 0.4132], ["Si", 0.9751, 0.482, 0.4174], ["Si", 0.2787, 0.7772, 0.4256], ["Si", 0.5005, 0.9706, 0.4259], ["Si", 0.7804, 0.2712, 0.4215], ["Si", 0.5161, 0.5295, 0.4227], ["Si", 0.74, 0.7178, 0.4181], ["Ge", 0.1179, 0.3729, 0.3761], ["Si", 0.3865, 0.1173, 0.3825], ["Ge", 0.1217, 0.8749, 0.3853], ["Si", 0.3771, 0.6343, 0.3804], ["Ge", 0.619, 0.3704, 0.3845], ["Si", 0.8823, 0.1327, 0.3786], ["Ge", 0.6299, 0.8679, 0.3796], ["Si", 0.8737, 0.6178, 0.3745], ["Si", 0.9983, 0.2491, 0.3335], ["Ge", 0.2515, 0.9994, 0.3384], ["Si", 0.0008, 0.7504, 0.3376], ["Ge", 0.2532, 0.5043, 0.3372], ["Si", 0.4992, 0.2476, 0.3383], ["Ge", 0.7534, 0.0019, 0.3375], ["Si", 0.5001, 0.7505, 0.3358], ["Ge", 0.7429, 0.4927, 0.3357], ["Si", 0.1236, 0.1264, 0.2943], ["Si", 0.3764, 0.3736, 0.2943], ["Si", 0.1236, 0.6264, 0.2943], ["Si", 0.3764, 0.8736, 0.2943], ["Si", 0.6236, 0.1264, 0.2943], ["Si", 0.8764, 0.3736, 0.2943], ["Si", 0.6236, 0.6264, 0.2943], ["Si", 0.8764, 0.8736, 0.2943], ["Si", 0.9986, 0.0014, 0.2531], ["Si", 0.2514, 0.2486, 0.2531], ["Si", 0.9986, 0.5014, 0.2531], ["Si", 0.2514, 0.7486, 0.2531], ["Si", 0.4986, 0.0014, 0.2531], ["Si", 0.7514, 0.2486, 0.2531], ["Si", 0.4986, 0.5014, 0.2531], ["Si", 0.7514, 0.7486, 0.2531], ["Ge", 0.1236, 0.3736, 0.2111], ["Si", 0.3764, 0.1264, 0.2111], ["Ge", 0.1236, 0.8736, 0.2111], ["Si", 0.3764, 0.6264, 0.2111], ["Ge", 0.6236, 0.3736, 0.2111], ["Si", 0.8764, 0.1264, 0.2111], ["Ge", 0.6236, 0.8736, 0.2111], ["Si", 0.8764, 0.6264, 0.2111], ["Si", 0.9986, 0.2486, 0.1681], ["Ge", 0.2514, 0.0014, 0.1681], ["Si", 0.9986, 0.7486, 0.1681], ["Ge", 0.2514, 0.5014, 0.1681], ["Si", 0.4986, 0.2486, 0.1681], ["Ge", 0.7514, 0.0014, 0.1681], ["Si", 0.4986, 0.7486, 0.1681], ["Ge", 0.7514, 0.5014, 0.1681], ["Si", 0.1236, 0.1264, 0.1261], ["Si", 0.3764, 0.3736, 0.1261], ["Si", 0.1236, 0.6264, 0.1261], ["Si", 0.3764, 0.8736, 0.1261], ["Si", 0.6236, 0.1264, 0.1261], ["Si", 0.8764, 0.3736, 0.1261], ["Si", 0.6236, 0.6264, 0.1261], ["Si", 0.8764, 0.8736, 0.1261], ["Si", 0.9965, 0.0004, 0.0822], ["Si", 0.2452, 0.2538, 0.0867], ["Si", 0.9958, 0.5035, 0.0839], ["Si", 0.2502, 0.7508, 0.0847], ["Si", 0.4978, 0.0039, 0.0849], ["Si", 0.7496, 0.2482, 0.0827], ["Si", 0.501, 0.4994, 0.0858], ["Si", 0.752, 0.7504, 0.0846], ["Ge", 0.1132, 0.368, 0.0431], ["Si", 0.3732, 0.1361, 0.0458], ["Ge", 0.1242, 0.8677, 0.0391], ["Si", 0.3808, 0.6295, 0.0458], ["Ge", 0.6201, 0.3733, 0.0406], ["Si", 0.8719, 0.1272, 0.0381], ["Ge", 0.6177, 0.8718, 0.0436], ["Si", 0.8763, 0.6301, 0.0401], ["Si", 0.0134, 0.2326, 0.9965], ["Ge", 0.2302, 0.0317, 0.0034], ["Si", 0.9823, 0.7659, 0.9954], ["Ge", 0.2653, 0.4865, 0.0087], ["Si", 0.4648, 0.2767, 0.0014], ["Ge", 0.7565, 0.9748, 0.9967], ["Si", 0.5114, 0.7338, 0.0015], ["Ge", 0.7243, 0.5259, 0.9997], ["O", 0.5661, 0.2289, 0.7509], ["Nb", 0.9442, 0.8641, 0.6989], ["O", 0.588, 0.9228, 0.617], ["O", 0.7345, 0.7623, 0.8909], ["Nb", 0.3951, 0.1207, 0.9211], ["O", 0.8682, 0.8609, 0.645], ["O", 0.8914, 0.0281, 0.8704], ["O", 0.3171, 0.9348, 0.6311], ["O", 0.2363, 0.7288, 0.4709], ["O", 0.0278, 0.5281, 0.8901], ["O", 0.202, 0.5656, 0.9664], ["Nb", 0.0259, 0.7736, 0.8042], ["O", 0.5213, 0.7101, 0.8618], ["O", 0.3076, 0.8326, 0.7214], ["Nb", 0.3013, 0.056, 0.5938], ["O", 0.5675, 0.8717, 0.7387], ["Nb", 0.2761, 0.9352, 0.7656], ["Er", 0.7465, 0.0429, 0.4973], ["O", 0.3684, 0.3786, 0.9854], ["O", 0.3479, 0.5207, 0.8066], ["O", 0.2935, 0.5474, 0.6447], ["Er", 0.8844, 0.8691, 0.9108], ["Er", 0.3915, 0.653, 0.5057], ["Nb", 0.6293, 0.0904, 0.6235], ["O", 0.6444, 0.2704, 0.6188], ["O", 0.0018, 0.614, 0.7962], ["O", 0.4858, 0.0247, 0.884], ["O", 0.8208, 0.7645, 0.4568], ["O", 0.3996, 0.3175, 0.6706], ["O", 0.6064, 0.5714, 0.604], ["O", 0.8748, 0.2377, 0.6892], ["O", 0.9259, 0.3052, 0.6122], ["O", 0.5607, 0.4968, 0.715], ["O", 0.969, 0.008, 0.4702], ["Nb", 0.8374, 0.1504, 0.8377], ["Er", 0.2247, 0.361, 0.6398], ["O", 0.0407, 0.9935, 0.6897], ["O", 0.1357, 0.1316, 0.4377], ["O", 0.7105, 0.9598, 0.9438], ["O", 0.1082, 0.2701, 0.6832], ["O", 0.7494, 0.7854, 0.8089], ["Er", 0.9737, 0.7054, 0.4893], ["O", 0.7572, 0.4817, 0.9505], ["O", 0.8026, 0.0959, 0.6172], ["O", 0.9029, 0.2951, 0.8581], ["O", 0.9765, 0.8003, 0.8554], ["Nb", 0.7115, 0.5526, 0.7353], ["O", 0.2828, 0.3223, 0.4476], ["O", 0.4613, 0.8024, 0.9615], ["O", 0.0048, 0.4116, 0.7387], ["Er", 0.9406, 0.4294, 0.8072], ["O", 0.4449, 0.7509, 0.5644], ["O", 0.1809, 0.2611, 0.5233], ["Nb", 0.1503, 0.6198, 0.9147], ["Er", 0.76, 0.1659, 0.7375], ["O", 0.2754, 0.5324, 0.8844], ["Er", 0.0045, 0.1331, 0.6449], ["O", 0.389, 0.8747, 0.4376], ["O", 0.0226, 0.0046, 0.5902], ["O", 0.3548, 0.0605, 0.7167], ["O", 0.6828, 0.1857, 0.8528], ["O", 0.037, 0.7437, 0.587], ["O", 0.2112, 0.7549, 0.8886], ["Nb", 0.8073, 0.2497, 0.5778], ["O", 0.7849, 0.5309, 0.8521], ["O", 0.2802, 0.5098, 0.528], ["O", 0.3044, 0.0169, 0.9532], ["Er", 0.5286, 0.1191, 0.8205], ["O", 0.0171, 0.7295, 0.948], ["O", 0.447, 0.2799, 0.5187], ["O", 0.567, 0.0966, 0.6764], ["Er", 0.2756, 0.3708, 0.8465], ["Nb", 0.4289, 0.2111, 0.715], ["Er", 0.481, 0.5085, 0.6518], ["Nb", 0.7182, 0.8787, 0.7589], ["O", 0.2015, 0.8016, 0.8005], ["O", 0.58, 0.996, 0.4665], ["O", 0.9424, 0.8614, 0.7617], ["O", 0.6167, 0.642, 0.9858], ["O", 0.889, 0.8783, 0.9829], ["O", 0.0288, 0.5559, 0.456], ["O", 0.6182, 0.5873, 0.7897], ["Nb", 0.5377, 0.2935, 0.5671], ["O", 0.6291, 0.6251, 0.4324], ["O", 0.9625, 0.3008, 0.9571], ["O", 0.7471, 0.1986, 0.4625], ["O", 0.901, 0.1971, 0.7822], ["O", 0.8755, 0.3814, 0.4334], ["O", 0.7913, 0.9766, 0.7158], ["Nb", 0.6857, 0.6632, 0.8429], ["O", 0.4037, 0.976, 0.7985], ["O", 0.1138, 0.1296, 0.9839], ["O", 0.8124, 0.4992, 0.6878], ["O", 0.8955, 0.1789, 0.5366], ["Er", 0.4896, 0.4272, 0.7807], ["O", 0.4318, 0.3878, 0.5945], ["Nb", 0.9217, 0.8652, 0.5882], ["O", 0.6049, 0.6172, 0.5185], ["Er", 0.1355, 0.6583, 0.6405], ["O", 0.6994, 0.3858, 0.5547], ["O", 0.0475, 0.7342, 0.6919], ["O", 0.7727, 0.4233, 0.7653], ["Er", 0.5686, 0.8536, 0.9119], ["O", 0.8723, 0.5926, 0.5301], ["O", 0.6619, 0.1401, 0.5555], ["Er", 0.8847, 0.4134, 0.9116], ["Nb", 0.721, 0.5777, 0.5529], ["O", 0.2984, 0.2232, 0.894], ["O", 0.0578, 0.4838, 0.6487], ["O", 0.3237, 0.2926, 0.7494], ["Er", 0.4484, 0.8991, 0.6836], ["O", 0.1929, 0.1755, 0.6125], ["O", 0.1187, 0.3391, 0.8099], ["O", 0.444, 0.5043, 0.4658], ["O", 0.4484, 0.2927, 0.8256], ["Er", 0.334, 0.6796, 0.8429], ["Nb", 0.9513, 0.3961, 0.6864], ["Er", 0.07, 0.0908, 0.5229], ["O", 0.2416, 0.0077, 0.5448], ["O", 0.4606, 0.1361, 0.5936], ["Er", 0.1197, 0.2403, 0.7545], ["O", 0.767, 0.7182, 0.7293], ["Nb", 0.5655, 0.7488, 0.602], ["Nb", 0.2991, 0.3602, 0.5027], ["O", 0.8707, 0.9015, 0.5354], ["O", 0.7359, 0.7432, 0.5807], ["O", 0.7066, 0.0351, 0.7897], ["O", 0.5001, 0.2012, 0.9589], ["O", 0.497, 0.7198, 0.6542], ["O", 0.1574, 0.0518, 0.7691]]}, "definitions": "The barrier for holes is the channel's valence edge less the insulator's, and that for electrons is the insulator's conduction edge less the channel's. By our own rule, the glass's valence edge passes over one filled level for every 20 anions, which in oxides usually puts it 0.2 to 0.7 eV under the highest, and with nitrogen can put it further. Its conduction edge passes over up to as many empty levels that are spread over fewer than ten atoms.", "run_times": ["r²SCAN and HSE06 on the channel's crystal in our DFT code (8 atoms): 120 s on 16 vCPUs (Intel Xeon).", "melt, quench and vibrations of the glass with PET-MAD, 6 runs (102 atoms): 1,194 to 3,096 s each on 4 vCPUs (AMD EPYC, Intel Xeon).", "r²SCAN relaxation of the glass in our DFT code, 6 runs (102 atoms): 363 to 1,024 s each on 16 vCPUs (AMD EPYC, Intel Xeon).", "levels of the glass in our DFT code, once with HSE06 and twice with dielectric-dependent PBE0, 6 runs (102 atoms): 298 to 572 s each on 16 vCPUs (AMD EPYC, Intel Xeon).", "melt and quench of the insulator on the channel with PET-MAD, 10 runs (218 atoms): 620 to 1,267 s each on 16 vCPUs (AMD EPYC, Intel Xeon).", "r²SCAN relaxation of the stack in our DFT code, 10 runs (218 atoms): 246 to 762 s each on 16 vCPUs (AMD EPYC, Intel Xeon)."]}